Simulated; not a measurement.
{"formula": "LaYBr6", "space_group": "C2/m", "property": "spin–orbit splittings at the band edges", "method": {"name": "r²SCAN with spin–orbit coupling", "program": "dft", "known_error": "In our tests on 11 semiconductors with no atom heavier than tellurium, r²SCAN's split-off energies were typically 5% under the measured ones (in Carrier and Wei, arXiv:cond-mat/0403409), while its gaps are usually too narrow, and its spin splittings have had only one test against measurement (Sakano et al., arXiv:1205.3005)."}, "notes": ["The bands, and so the gap, were made self-consistent with spin–orbit coupling, with no atom moved.", "The crystal has an inversion, which with time reversal keeps every level twofold, so no band's spins are split.", "Coordinates of k are in the reciprocal axes of the conventional cell.", "The remaining notes are on the crystal's structure and ground state.", "The gap of a halide in r²SCAN+rVV10 is typically 25 to 35% too narrow, by our tests."], "structure": {"cell": {"a": 7.118, "b": 11.678, "c": 7.094, "beta": 106.62}, "sites": [["La", "2a", 0, 0, 0], ["Y", "2d", 0, 0.5, 0.5], ["Br", "4i", 0.2484, 0, 0.7364], ["Br", "8j", 0.2327, 0.3343, 0.7423]], "relaxed_in": "r²SCAN+rVV10", "starting_structure": "a calculated one from the Alexandria database"}, "values": {"r²SCAN_gap_without_the_coupling_eV": 3.85, "r²SCAN_gap_with_the_coupling_eV": 3.76, "valence_top_at": "Γ", "conduction_bottom_at": "zone-boundary point k = (0, 1, 0)", "valence_spin_splitting_meV": 0, "valence_spin_splitting_coefficient_α_eV_Å": 0, "conduction_spin_splitting_meV": 0, "conduction_spin_splitting_coefficient_α_eV_Å": 0}, "ground_state": {"method": "r²SCAN+rVV10", "program": "dft", "energy_above_hull_meV_per_atom": 81, "magnetic_order": "none"}, "notes_on_the_results": {"notes": ["Without the coupling, neither edge is a threefold level that lies clear of the other bands, so no split-off energy is given."]}, "run_times": {"this_property": ["r²SCAN single point, 2 runs (8 atoms): 9 s (32 k-points) and 11 s (160 k-points) on 4 vCPUs (Intel Xeon).", "r²SCAN single point with band energies, 3 runs (8 atoms, 32 k-points): from 12 s (bands at 37 k-points) to 24 s (bands at 79 k-points) on 4 vCPUs (Intel Xeon), summing to 49 s.", "r²SCAN+SOC single point with band energies (8 atoms, 32 k-points, with a search for the band edges over many further k-points): 18 s on 16 vCPUs (Intel Xeon).", "Together these used 9.4 vCPU-minutes."]}}